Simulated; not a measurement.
{"formula": "ZrNi4Ga2Al", "space_group": "R-3m", "property": "electric field gradients and quadrupole couplings", "method": {"name": "r²SCAN", "program": "our DFT code", "known_error": "In our tests on 74 crystals, 83 quadrupole couplings of various elements lay typically 10% from the measured ones, and within 25% four times in five, though small ones can be far off."}, "notes": ["The gradients are for atoms at rest. Vzz is the tensor's principal value of largest size. A coupling is the size of eQVzz/h, for the isotope's tabulated quadrupole moment Q (Stone, IAEA, INDC(NDS)-0833, 2021). A site's number counts its element's sites in the structure's order."], "caution": "Some of these results are doubtful; see the notes after them.", "structure": {"cell": {"a": 4.026, "c": 22.541}, "sites": [["Zr", "3a", 0, 0, 0], ["Ni", "6c", 0, 0, 0.1301], ["Ni", "6c", 0, 0, 0.3968], ["Ga", "6c", 0, 0, 0.2467], ["Al", "3b", 0, 0, 0.5]], "relaxed_in": "r²SCAN", "starting_structure": "a calculated one from the Alexandria database"}, "values": {"sites": {"Zr": {"Vzz_1e21_V_per_m2": -4.9, "asymmetry": 0.0, "isotope": "91Zr", "quadrupole_coupling_size_MHz": 20.8, "highest_NQR_line_MHz": 6.25}, "Ni1": {"Vzz_1e21_V_per_m2": -0.25, "asymmetry": 0.0, "isotope": "61Ni", "quadrupole_coupling_size_MHz": 0.982, "highest_NQR_line_MHz": 0.491}, "Ni2": {"Vzz_1e21_V_per_m2": 1.39, "asymmetry": 0.0, "isotope": "61Ni", "quadrupole_coupling_size_MHz": 5.46, "highest_NQR_line_MHz": 2.73}, "Ga": {"Vzz_1e21_V_per_m2": 6.31, "asymmetry": 0.0, "isotope": "69Ga", "quadrupole_coupling_size_MHz": 26.1, "highest_NQR_line_MHz": 13.0}, "Al": {"Vzz_1e21_V_per_m2": -0.48, "asymmetry": 0.0, "Vzz_axis": "along c (towards a neighbouring Ni)", "isotope": "27Al", "quadrupole_coupling_size_MHz": 1.69, "highest_NQR_line_MHz": 0.508}}}, "ground_state": {"method": "r²SCAN", "program": "our DFT code", "energy_above_hull_meV_per_atom": 76, "magnetic_order": "none"}, "notes_on_the_results": {"notes": ["By Löwdin's projections, Al's p orbital along the axis of Vzz holds 0.76 electrons, and the two across it 0.80 each on average. These counts move charge from anions to cations, so they compare only between sites with like neighbours, and to about 0.03 electron. In our tests an imbalance of under 0.2 electron followed the gradient poorly.", "The gradient at Ni1 and Ni2 is less sure than the known error says. In our repeats of gradients over 0.3 × 10²¹ V/m² that passed our other checks, our DFT code's and VASP's sizes differed by over a quarter at 17 of 48 sites of Ni and 12 of 44 of Ir, against 4% of all others.", "At Zr, Ni1, Ni2 and Ga, a coarser mesh of k-points may change the gradient by up to a quarter, or by 0.04 × 10²¹ V/m² where it is small."]}, "run_times": {"this_property": ["Our DFT code, r²SCAN single point with electric field gradients, 2 runs (8 atoms): 11 s (2,048 k-points) and 22 s (4,000 k-points) on 16 vCPUs (AMD EPYC).", "Our DFT code, r²SCAN single point (8 atoms, 864 k-points): 25 s on 4 vCPUs (AMD EPYC).", "Together these used 10 vCPU-minutes."]}}